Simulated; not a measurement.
{"formula": "HgGa2Br8", "space_group": "C2/m", "property": "spin–orbit splittings at the band edges", "method": {"name": "r²SCAN with spin–orbit coupling", "program": "dft", "known_error": "In our tests on 11 semiconductors with no atom heavier than tellurium, r²SCAN's split-off energies were typically 5% under the measured ones (in Carrier and Wei, arXiv:cond-mat/0403409), while its gaps are usually too narrow, and its spin splittings have had only one test against measurement (Sakano et al., arXiv:1205.3005)."}, "notes": ["The bands, and so the gap, were made self-consistent with spin–orbit coupling, with no atom moved.", "The crystal has an inversion, which with time reversal keeps every level twofold, so no band's spins are split.", "Coordinates of k are in the reciprocal axes of the conventional cell.", "The remaining notes are on the crystal's structure and ground state.", "The gap of a halide in r²SCAN+rVV10 is typically 25 to 35% too narrow, by our tests."], "caution": "The crystal's structure or ground state is in some doubt; see the notes after the results.", "values": {"r²SCAN_gap_without_the_coupling_eV": 2.48, "r²SCAN_gap_with_the_coupling_eV": 2.43, "valence_top_at": "near k = (0.39, 0, −0.03)", "conduction_bottom_at": "Γ", "valence_spin_splitting_meV": 0, "valence_spin_splitting_coefficient_α_eV_Å": 0, "conduction_spin_splitting_meV": 0, "conduction_spin_splitting_coefficient_α_eV_Å": 0}, "structure": {"cell": {"a": 13.655, "b": 7.965, "c": 6.429, "beta": 93.17}, "sites": [["Hg", "2a", 0, 0, 0], ["Ga", "4i", 0.181, 0, 0.6232], ["Br", "4i", 0.1808, 0, 0.259], ["Br", "4i", 0.3408, 0, 0.751], ["Br", "8j", 0.0898, 0.2312, 0.7458]], "relaxed_in": "r²SCAN+rVV10", "starting_structure": "a calculated one from the Alexandria database"}, "ground_state": {"method": "r²SCAN+rVV10", "program": "dft", "energy_above_hull_meV_per_atom": 8, "magnetic_order": "none"}, "notes_on_the_results": {"notes": ["Without the coupling, neither edge is a threefold level that lies clear of the other bands, so no split-off energy is given.", "The remaining notes are on the crystal's structure and ground state.", "The crystal's relaxation moved far from the starting structure.", "The crystal lies 8 meV per atom above another structure of this formula, one from Alexandria in space group C2/c."]}, "run_times": {"this_property": ["r²SCAN single point, 2 runs (11 atoms): 12 s (30 k-points) and 25 s (120 k-points) on 4 vCPUs (Intel Xeon).", "r²SCAN single point with band energies (11 atoms, 30 k-points, bands at 67 k-points): 7 s on 16 vCPUs (Intel Xeon).", "r²SCAN single point with band energies (11 atoms, 30 k-points, bands at 5 k-points): 13 s on 4 vCPUs (Intel Xeon).", "r²SCAN+SOC single point with band energies (11 atoms, 30 k-points, with a search for the band edges over many further k-points): 18 s on 16 vCPUs (Intel Xeon).", "Together these used 10 vCPU-minutes."]}}